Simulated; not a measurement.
{"formula": "La2SnO2S3", "space_group": "Pnma", "property": "band gap", "method": {"name": "HSE06, without phonons or spin–orbit coupling, but for the values that name the coupling", "program": "dft", "known_error": "In our tests on 150 semiconductors to which it gave 1 to 4 eV, HSE06 missed the measured gap by 0.3 eV on average, and was up to about 1 eV too narrow in ionic ones."}, "notes": ["The change that spin–orbit coupling makes to the gap is from HSE06 made self-consistent with it."], "values": {"band_gap_eV": 2.84, "gap_type": "direct", "valence_top_at": "Γ", "conduction_bottom_at": "Γ", "least_direct_gap_eV": 2.84, "band_gap_with_spin_orbit_eV": 2.79, "least_direct_gap_with_spin_orbit_eV": 2.79}, "structure": {"cell": {"a": 5.895, "b": 19.173, "c": 5.882}, "sites": [["La", "8d", 0.248, 0.063, 0.0017], ["Sn", "4c", 0.3462, 0.25, 0.4294], ["O", "8d", 0.0007, 0.0004, 0.7487], ["S", "4c", 0.2574, 0.25, 0.0186], ["S", "8d", 0.2437, 0.1339, 0.5128]], "relaxed_in": "r²SCAN", "starting_structure": "a calculated one from the Materials Project"}, "ground_state": {"method": "r²SCAN", "program": "dft", "energy_above_hull_meV_per_atom": 0, "band_gap_eV": 2.14, "band_gap_with_spin_orbit_eV": 2.1, "magnetic_order": "none"}, "run_times": {"this_property": ["HSE06 single point with band energies (32 atoms, 18 k-points, bands at 2 k-points): 6.5 min on 32 vCPUs (AMD EPYC).", "HSE06 single point (32 atoms, 9 k-points): 4.9 min on 16 vCPUs (Intel Xeon).", "HSE06+SOC single point (32 atoms, 9 k-points): 19 min on 32 vCPUs (AMD EPYC).", "Together these used 15 vCPU-hours."]}}